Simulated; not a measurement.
{"formula": "VSe2", "space_group": "P2_1/m", "property": "orbital make-up of the electronic states", "method": {"name": "r²SCAN+rVV10, with Löwdin's projections of the states", "program": "our DFT code", "known_error": "In our tests on 61 crystals, our DFT code and VASP agreed within 0.05 eV on a centre and 1 point on a share nine times in ten, but another choice of orbitals often changes a share by 10 to 60% of itself, and typically moves a centre by 0.1 eV, or by 0.3 for an early metal's d and 0.7 for a metal's p."}, "notes": ["Our DFT code projects the states on free atoms' orbitals, made orthogonal by Löwdin's method, and our own script averages over energy, so counts and shares are approximate.", "A shell's centre is the mean energy of the middle 80% of its filled states, over all its element's atoms, and its marks are the means around their 10% and 90% points. Its count includes its share of the bonds, so a formally empty shell has one too.", "Energies are from the Fermi level, and states are counted down to −17 eV. A shell may have gaps between its marks, so its centre is a mean and needn't be a level. Weight in a distant band can pull a mark far out, and the centre too.", "Densities of states are of both spins, and are converged to about 5%, except beside narrow peaks and in dips. Those at the Fermi level are averaged over about 0.1 eV, so beside a steep edge they take in its tail.", "The rest of the states lies in shells that aren't named, such as most elements' outer s, or in no orbital, as between the atoms. Most metals' empty p shells aren't projected on, so their neighbours' counts and shares take in part of that weight.", "These states are calculated without spin–orbit coupling, which would split Se 4p.", "The remaining notes are on the crystal's structure and ground state.", "Without a U, r²SCAN+rVV10 can turn an insulating sulfide or selenide with moments into a metal, as r²SCAN did GaV₄S₈ in our tests, though most such metals had no gap in HSE06 either.", "r²SCAN+rVV10 can give a metal moments that are too large, or that the real one lacks, and can choose the wrong order."], "caution": "The crystal's structure or ground state is in some doubt; see the notes after the results.", "structure": {"cell": {"a": 5.942, "b": 3.378, "c": 12.575, "beta": 99.25}, "sites": [["V", "2e", 0.2365, 0.25, 0.0019], ["V", "2e", 0.7629, 0.25, 0.502], ["Se", "2e", 0.1281, 0.25, 0.6262], ["Se", "2e", 0.3772, 0.25, 0.3792], ["Se", "2e", 0.5412, 0.25, 0.88], ["Se", "2e", 0.9582, 0.25, 0.127]], "relaxed_in": "r²SCAN+rVV10", "starting_structure": "a calculated one from the Open Quantum Materials Database"}, "values": {"filled_shells": {"V 3d": {"electrons_per_atom": 3.8, "centre_eV": -2.41, "lower_mark_eV": -5.7, "upper_mark_eV": -0.5}, "Se 4p": {"electrons_per_atom": 4.4, "centre_eV": -3.16, "lower_mark_eV": -5.1, "upper_mark_eV": -1.2}}, "states_at_the_fermi_level_per_eV_per_atom": 0.28, "mean_states_per_eV_per_atom_in_ranges_from_the_fermi_level": {"−1.5 to 0 eV": 0.53, "−0.3 to 0 eV": 0.32, "0 to 0.3 eV": 0.58, "0 to 1.5 eV": 0.67}, "shares_at_the_fermi_level_percent": {"V 3d": 68, "Se 4p": 30, "the rest": 2}, "states_at_the_fermi_level_per_eV_per_atom_of_its_element": {"V 3d": 0.58, "Se 4p": 0.13}}, "ground_state": {"method": "r²SCAN+rVV10", "program": "our DFT code", "energy_above_hull_meV_per_atom": 12, "magnetic_order": "ferromagnetic", "kind_of_order_is_decided_in_this_method": false}, "notes_on_the_results": {"notes": ["Within 1.5 eV of the Fermi level the density of states, per eV and atom and averaged over about 0.1 eV, is highest (0.97) at +0.55 eV. It stays above half of that from +0.12 to +1.18 eV. Within 1.5 eV of the Fermi level it is lowest (0.28) at −0.05 eV.", "The remaining notes are on the crystal's structure and ground state.", "The crystal's relaxation began in space group P6_3/mmc with 6 atoms in the primitive cell, and didn't keep that symmetry.", "Another structure of this formula, one built by analogy with a form of TaSe₂, in space group R3m, lies 6 meV per atom below the crystal.", "The magnetic order is undecided, since an order that lay near or below parallel spins in rougher runs has no final run on this structure."]}, "run_times": {"this_property": ["Our DFT code, r²SCAN+rVV10 single point with density of states (24 atoms, 99 k-points, 684-point k-mesh for the density of states, spin-polarised): 4.1 min on 16 vCPUs (AMD EPYC)."]}}